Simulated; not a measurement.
{"material": "amorphous As₁₃Se₅₈S₂₉", "nominal_atomic_percent": {"As": 13.0, "S": 29.0, "Se": 58.0}, "how_its_cells_were_made": "A learned potential (a NEP) cooled 6 melts of about 100 atoms (starting temperature 1200 K) at 0.7 K/ps, under 0.3 GPa, and another, PET-MAD, annealed them. VASP, in r²SCAN+rVV10 without spin, then relaxed each glass's atoms and volume at 0 K. The melts were cooled under a load, which was chosen to bring six trial glasses near their measured densities. So fast a quench leaves more disorder than a real glass has, and the composition may really crystallise or unmix.", "cell": "Number 5 of 6. One cell's values scatter about the glass's.", "atoms_in_the_cell": {"As": 12, "S": 28, "Se": 56}, "structure": {"method": "A learned potential's quench, last relaxed in r²SCAN+rVV10 by our DFT code.", "cubic_cell_side_angstrom": 14.182, "positions_angstrom": {"As": [[5.08, 12.67, 7.62], [7.23, 8.07, 12.56], [4.25, 2.01, 7.79], [8.5, 2.22, 3.18], [10.66, 7.99, 12.39], [8.92, 2.77, 8.99], [0.73, 2.36, 12.13], [3.94, 8.38, 3.91], [8.78, 6.0, 10.46], [1.6, 12.4, 7.74], [4.57, 1.21, 3.14], [0.77, 6.26, 10.77]], "S": [[8.94, 3.02, 11.26], [12.83, 5.79, 11.33], [13.17, 0.25, 6.49], [11.39, 0.57, 1.4], [0.49, 6.08, 8.53], [9.91, 5.83, 12.48], [13.28, 5.52, 13.33], [5.25, 2.92, 4.46], [5.08, 11.12, 2.05], [7.55, 9.33, 4.37], [9.78, 2.25, 5.11], [10.59, 9.3, 2.61], [12.1, 1.96, 10.43], [4.98, 6.77, 6.59], [0.45, 9.02, 6.84], [0.07, 9.04, 13.0], [3.98, 8.5, 6.19], [9.57, 5.4, 3.43], [12.06, 12.79, 11.43], [12.72, 11.52, 0.77], [3.81, 13.55, 6.09], [6.29, 9.71, 11.27], [11.78, 7.03, 6.32], [2.2, 1.68, 8.73], [7.93, 12.93, 10.06], [9.01, 9.08, 13.52], [2.33, 1.72, 13.64], [0.63, 0.07, 5.22]], "Se": [[0.08, 12.7, 10.99], [10.88, 1.29, 8.75], [0.04, 13.52, 3.26], [5.76, 8.03, 0.31], [8.46, 10.2, 7.75], [8.32, 6.54, 2.06], [11.67, 0.61, 12.17], [6.32, 13.46, 0.2], [7.04, 2.09, 11.87], [3.45, 10.7, 3.5], [14.07, 11.27, 9.1], [4.06, 7.08, 10.31], [3.44, 5.14, 6.56], [7.57, 5.03, 0.37], [5.56, 4.36, 1.5], [6.16, 13.88, 4.2], [3.54, 4.42, 4.34], [12.04, 10.95, 2.81], [5.07, 13.76, 12.3], [2.02, 4.27, 11.45], [1.68, 7.47, 3.92], [0.47, 10.44, 0.53], [10.18, 2.41, 1.43], [9.4, 12.19, 8.59], [5.42, 0.45, 9.11], [1.36, 7.09, 1.64], [12.09, 12.51, 6.51], [1.46, 9.57, 11.4], [1.26, 10.8, 5.86], [8.6, 11.97, 12.0], [5.37, 3.65, 11.32], [8.58, 13.75, 13.46], [5.93, 8.52, 9.5], [9.12, 0.45, 6.18], [1.97, 4.82, 1.25], [3.8, 4.81, 14.03], [8.53, 10.16, 2.58], [13.67, 4.14, 8.2], [1.69, 13.85, 13.99], [12.55, 8.98, 5.86], [13.49, 1.15, 1.91], [5.79, 1.81, 1.04], [3.43, 11.35, 8.85], [8.14, 14.04, 2.86], [3.31, 8.2, 12.15], [13.13, 3.34, 13.57], [9.9, 8.13, 10.09], [7.06, 10.83, 5.92], [11.73, 5.83, 2.86], [10.34, 12.99, 4.99], [3.12, 12.56, 12.49], [1.04, 2.75, 7.16], [12.59, 5.41, 4.96], [10.14, 4.86, 8.8], [4.59, 10.09, 0.16], [5.3, 3.92, 9.01]]}}, "density": {"method": "The volume that VASP's r²SCAN+rVV10 gave after the learned potential's quench.", "known_error": "It was about 4% under the measured density in 32 chalcogenide glasses and films.", "g_per_cm3": 3.62}, "thermal_conductivity": {"method": "Calculated by the harmonic theory of Allen and Feldman, in r²SCAN+rVV10 without spin, by our plane-wave PAW DFT code. That relaxed the cell's atoms again at its volume, to 0.003 eV/Å, and found its force constants by perturbation theory, at 300 eV and Γ. They were interpolated to 4×4×4 wavevectors, with the long-ranged forces of the Born charges. A mode's diffusivity sums its couplings to the others by the heat flux, and we gave that sum's delta function a Gaussian's standard deviation of 0.43 meV, which is four spacings of the lower half of the modes. The modes have Bose–Einstein statistics, and the structure is frozen at every temperature. Anharmonicity, the long free paths of sound waves, any electrons' heat and a film's interfaces are left out.", "known_error": "It usually reads low, and it failed its check on changes. For about 35 chalcogenide glasses and films at room temperature, it gave a median of about 0.75 of the measured value, and 0.6 to 1.15 for eight in ten. Most bulk selenides read about 0.7, as did Ge₂Sb₂Te₅, the best-measured film, while one laboratory's films and two Te-rich glasses mostly read high. It followed the changes among bulk Ge–Ga–Se glasses, but among like tellurides it did worse than assuming none. Other temperatures are unchecked, and many such glasses soften or crystallise below 600 K.", "at_300_k_w_per_m_k": 0.136, "along_x_y_and_z_at_300_k_w_per_m_k": [0.138, 0.128, 0.143], "by_temperature_w_per_m_k": {"100 K": 0.127, "150 K": 0.132, "200 K": 0.135, "250 K": 0.136, "300 K": 0.136, "400 K": 0.137, "500 K": 0.137, "600 K": 0.138}}, "dielectric_response": {"method": "Perturbation theory in r²SCAN+rVV10 by our DFT code, on one shifted k-point, with the ions' part from the harmonic modes at Γ. One soft mode can dominate that part in a cell.", "known_error": "These weren't checked against measurements, and defect levels in a quenched cell's gap can inflate them. In 99 chalcogenide cells the electronic constant was a median 6% above that of a method in VASP, and the static one 9%.", "electronic_dielectric_constant": 6.93, "static_dielectric_constant": 10.3, "mean_born_charges_e": {"As": 1.69, "S": -0.57, "Se": -0.08}}, "run_times": ["r²SCAN+rVV10 relaxation, perturbation theory with a field and Allen–Feldman sums in our DFT code (96 atoms): 836 s on 16 vCPUs (AMD EPYC)."]}